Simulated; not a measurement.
{"fragment": "CCHCHCCHC", "formula": "C6H3", "face": "Ru(0001)", "about": "Part of a network of reactions for the thermal atomic layer deposition of Ru on itself. The slab was cut from the crystal at rev-vdW-DF2's lattice (a = 2.711, c = 4.276 Å), and is 6.4 Å thick, with its lowest 50% of atoms held. In rev-vdW-DF2's tests of this slab with Cl, CO and an adatom, a finer k-mesh than the energies' moved an energy of adsorption by up to 0.01 eV (0.5%), a wider cell (where the site was the same) by 0.01 eV (0.6%), and more held layers by 0.07 eV (3.3%), where the percentages are of those energies' mean size.", "method": "Plane-wave PAW DFT. rev-vdW-DF2 made the structures and vibrations, from starts that learned potentials proposed, and r²SCAN+rVV10, optB88-vdW and RPBE are single points on those structures. optB88-vdW is close kin to rev-vdW-DF2, so their agreement shows little, and RPBE has no dispersion, so it binds large fragments too weakly. A star marks what is adsorbed. Each fragment is alone in its cell on a clean face, where a film that grows is crowded and rough. Energies are electronic, with no zero-point energy unless they say so. The slab is Ru64, with its lowest 32 atoms held, in a cell of 1.02 nm² by 22.5 Å, with a dipole correction. Its k-mesh is 2×2 shifted for structures and 3×3 shifted for energies, which are extrapolated from a Gaussian smearing of 0.2 eV. Each energy had a search for lower electronic states. rev-vdW-DF2's also tested for a magnet, and the other methods have spin only where it found one. Free molecules and solids were relaxed in rev-vdW-DF2 too, in cells and meshes of their own, and each method has one cutoff for them and the slab. Atoms count as bonded within 1.22 times the sum of their covalent radii plus 0.1 Å, and hollows of different stacking aren't told apart. Wavenumbers are with the slab held still, so by the reduced mass the stretch of a bond to one of its atoms is too low, by up to about half where that atom is much the lighter.", "search": "The learned potential PET-MAD relaxed 64 starts, which were made by docking it at random sites. It then tried 32 changes to the lowest. Another learned potential relaxed 96 more starts. DFT relaxed 5 of the proposed structures.", "known_errors": ["Against 9 binding energies of H, O and small molecules on Ru, Rh and Ir, derived from measurements, the mean absolute error was 0.33 eV (29% of the mean size) in rev-vdW-DF2, 0.49 (43%) in r²SCAN+rVV10, 0.33 (29%) in optB88-vdW and 0.29 (25%) in RPBE. In rev-vdW-DF2, all of them were too strong. RPBE's error is mostly that of NH₃ and two alkanes, which it binds too weakly or not at all. In rev-vdW-DF2, 7 differences between them of over 0.2 eV (0.61 on average) were 25% off, and 100% had the right sign. So rev-vdW-DF2 missed our pass mark (0.2 eV and 25%, with differences under 50% off and 85% right in sign). Trends between faces are barely tested. No measured case had a halogen, a precursor or a large ligand, or was on Mo or a compound.", "A random 75 early fragments were searched again, about three times as hard and from another seed. In rev-vdW-DF2 that found a state over 0.1 eV lower (3% of a mean formation energy) in 6 of them, by at most 0.8 eV. The larger ones among them had had about 50 to 65 starts on PET-MAD, where later ones have 112."], "first_starts_that_became_something_else_on_PET-MAD": {"cyclo[CCCHCCHCH]*": 6, "CHCCHCCHC*": 3, "[C][CH][CH]1[C]2[CH][C]21*": 1, "CHC(C)CHCHC*": 1}, "formation_energy_eV": {"reaction": "6 CH4(g) → CCHCHCCHC* + 10.5 H2(g)", "rev-vdW-DF2": 5.24, "r²SCAN+rVV10": 5.91, "optB88-vdW": 5.5, "RPBE": 7.43, "range": "2.19 eV, 36% of their mean size (0.67 eV without RPBE)", "signs": "agree"}, "in_rev-vdW-DF2": {"bonded": "C to 3 Ru (×2); C to 1 Ru (×3); C to 2 Ru", "bonds_to_the_slab_Å": {"C1–Ru(s)": [2.01, 2.03, 2.08], "C2–Ru(s)": [2.18], "C4–Ru(s)": [2.05, 2.28], "C5–Ru(s)": [2.31], "C7–Ru(s)": [2.3], "C9–Ru(s)": [2.0, 2.04, 2.06]}, "own_bonds_Å": {"C1–C2": 1.45, "C2–H3": 1.1, "C2–C4": 1.44, "C4–C5": 1.45, "C5–H6": 1.1, "C5–C7": 1.47, "C7–H8": 1.09, "C7–C9": 1.43}, "bader_charge_e": -1.33, "bader_charges_e": {"C1": -0.5, "C2": -0.08, "H3": 0.06, "C4": -0.25, "C5": -0.1, "H6": 0.04, "C7": -0.07, "H8": 0.07, "C9": -0.5}, "work_function_eV": {"clean": 5.3, "with_it": 4.78}, "d_band_centre_of_the_bonded_atoms_when_clean_eV": -1.46, "largest_move_of_a_slab_atom_Å": 0.12, "wavenumbers_cm-1": "215 226 292 335 370 430 445 478 507 510 520 573 706 750 809 833 965 1039 1100 1123 1151 1253 1279 1333 3008 3014 3050", "poses_and_their_eV_above_it_on_the_structures_mesh": [["C to 3 Ru (×2); C to 1 Ru (×3); C to 2 Ru", 0.0], ["C to 3 Ru (×2); C to 1 Ru (×3); C to 2 Ru", 0.19], ["C to 3 Ru (×2); C to 1 Ru (×3); C to 2 Ru", 0.32], ["C to 3 Ru (×3); C to 1 Ru (×3)", 0.56]], "structure_Å": "C1 0.00 0.00 1.26; C2 0.29 1.16 2.09; H3 -0.36 1.46 2.92; C4 1.42 1.95 1.68; C5 1.91 3.21 2.21; H6 1.37 3.74 3.02; C7 3.37 3.32 2.14; H8 3.91 3.94 2.86; C9 3.99 2.35 1.29; Ru(s) -1.46 -0.80 0.11; Ru(s) 1.37 -0.84 0.06; Ru(s) -0.09 1.64 -0.01; Ru(s) 2.60 1.49 0.06; Ru(s) 1.30 3.94 0.11; Ru(s) 3.99 3.98 0.02; Ru(s) 5.39 1.56 0.11"}, "run_times": ["a search for a fragment's poses with the learned potential PET-MAD (73 atoms): 219 s on 16 vCPUs (AMD EPYC).", "relaxations with a learned potential, and not DFT (73 atoms): 9 s on one shared H100.", "rev-vdW-DF2 relaxation of a slab, 6 runs (64 to 73 atoms): 29 to 104 s each on 16 vCPUs (AMD EPYC).", "rev-vdW-DF2 single point on a slab, with a search for lower electronic states, 3 runs (64 to 73 atoms): 16 to 310 s each on 16 vCPUs (AMD EPYC).", "r²SCAN+rVV10 single point on a slab, with a search for lower electronic states, 2 runs (64 to 73 atoms): 110 to 130 s each on 16 vCPUs (AMD EPYC).", "optB88-vdW single point on a slab, with a search for lower electronic states, 2 runs (64 to 73 atoms): 32 to 65 s each on 16 vCPUs (AMD EPYC).", "RPBE single point on a slab, with a search for lower electronic states, 2 runs (64 to 73 atoms): 24 to 37 s each on 16 vCPUs (AMD EPYC).", "rev-vdW-DF2 force constants of an adsorbate by finite differences in the DFT code, 2 runs (73 atoms): 282 to 391 s each on 16 vCPUs (AMD EPYC)."]}